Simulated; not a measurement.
{"compound": "Nb(NEt2)5", "formula": "C20H50N5Nb", "g_per_mol": 453.6, "ligands_with_charges_guessed_from_their_bond_lengths": {"NEt2": "CC[N-]CC, bound by 1 N"}, "crystal": "The start is a measured structure (at 173 K, Shu-Jian Chen et al., 2010, doi:10.1021/ic901889m; COD 4315433). As it's used here, it's in P1 and is made of molecules, with 3 C20H50N5Nb in a primitive cell.", "method": "Plane-wave PAW DFT in VASP 6.6.1, at 520 eV, without spin–orbit coupling. rev-vdW-DF2 relaxed the crystal, with its cell and in its starting symmetry unless a mode at Γ proved clearly unstable, and the free molecule. r²SCAN-D4, r²SCAN+rVV10 and, in all but the dearest crystals, PBE0-D4 are single points on those structures. The compound is taken to stay this crystal and to evaporate whole: melting, other crystal forms, the loss of a ligand and decomposition weren't calculated, so a value doesn't show that it can be sublimed. Each molecule is in a cube that keeps it over 9 Å from its images, with a dipole correction. The crystal's k-mesh is 2×2×1 for its energies, in a primitive cell of 9.2×10.0×22.2 Å, and repeats over at least 10.5 Å for its relaxation. PBE0's exact exchange is cut off at 7 Å in both phases. No larger or smaller molecule was tried in the vapour. Its vibrations weren't calculated, so it has no vapour pressure, and the crystal's stability is untested.", "known_errors": ["In a check against measurements, rev-vdW-DF2 met our marks for enthalpies and temperatures, but missed our mark for changes between like compounds. They're mostly halides, carbonyls, cyclopentadienyls and β-diketonates, with no amide or alkoxide. Some vibrations, single points and gases' shapes were redone after its first scores.", "On 69 measured crystals the enthalpy's mean error was 13% in rev-vdW-DF2, 13% in r²SCAN-D4, 19% in r²SCAN+rVV10 and 11% in PBE0-D4, with biases of +8%, +3%, +17% and +3%. Part of that is the measurements', as two of one compound differ by 13% on average, in the 39 that have several. In rev-vdW-DF2 the change between 92 like pairs was off by 14 kJ/mol (81% of its mean size), with the right sign in 40 of the 53 changes of 10 kJ/mol or more.", "On 29, the kelvins at which a measured pressure is reached were off by 8%, 12%, 8% and 12%, in that order of methods, and the pressures by a mean 1.0, 1.6, 1.0 and 1.7 powers of ten. For the 16 metal-organics, hypothetical packings included, log10 of the calculated pressure over the measured one averaged +1.2, +1.9, +0.1 and +2.4, and 9 M(acac)3's entropies of sublimation were 12 to 20% too high, which r²SCAN+rVV10's high enthalpies offset.", "Hypothetical packings were off by 24% in 25 enthalpies and 15% in 6 temperatures, in rev-vdW-DF2. The worst temperature, ZrBr4's, was off by -44%.", "A second DFT program, our DFT code, repeated 44 early crystals' static energies on the same structures. It differed by a mean 1.5% in r²SCAN+rVV10, but was always lower in rev-vdW-DF2: by 4 to 7% for compounds with carbon, and by up to 18% for halides.", "In small crystals, 680 eV (six tested) or finer grids (five) moved the static energies by 0.6% at most. Another 3 Å on the least vacuum and the mesh's least repeat (eleven) moved them by up to 0.3%, or 2% in SbI3. A larger cell for the vibrations moved six crystals' entropies by up to 1.6%, and their lowest optical modes by up to 7%, but in 39 whose first cell had forces of over 0.04 eV/Å it moved the entropy by up to 6%, and in 17 of those a low mode by 10 to 58%. ", "For a random 30 early molecules of over 35 atoms, a longer search of the gas's shapes, from another seed, gained at most 0.6 kJ/mol (0.3% of the static energy). "], "spin": {"net_unpaired_electrons": "0", "about": "No other spin of the crystal's own molecule was calculated."}, "sublimation": [{"change": "Nb(NEt2)5, crystal → Nb(NEt2)5, gas", "static_energy_kJ_per_mol": {"rev-vdW-DF2": 139.8, "r²SCAN-D4": 120.9, "r²SCAN+rVV10": 145.3, "PBE0-D4": 108.9, "range": "36.4 kJ/mol, 28% of their mean size"}, "enthalpy_at_298_K_kJ_per_mol_guessed_as_2RT_less": {"rev-vdW-DF2": 134.8, "r²SCAN-D4": 116.0, "r²SCAN+rVV10": 140.3, "PBE0-D4": 103.9, "range": "36.4 kJ/mol, 29% of their mean size"}}], "parts_of_the_first_static_energy_kJ_per_mol": {"parting_the_rigid_molecules_in_rev-vdW-DF2": 145.1, "their_relaxing_in_the_gas_in_rev-vdW-DF2": -5.3, "the_D4_term_of_r²SCAN-D4": 86.0, "the_D4_term_of_PBE0-D4": 132.4}, "in_rev-vdW-DF2": {"mean_bonds_Å": {"measured": {"Nb–N": 2.028}, "relaxed_crystal": {"Nb–N": 2.047}, "gas": {"Nb–N": 2.048}}, "crystal": {"density_g_per_cm3": 1.227, "short_contacts_between_molecules_Å": {"H···H": 2.07, "C···H": 2.74, "C···C": 3.56}, "space_group": "P1", "hall_symbol": "P 1", "cell_Å_and_degrees": [9.197, 10.005, 22.197, 82.619, 84.26, 65.518], "fractional_sites": "Nb 0.7859 0.1590 0.1100; Nb 0.5201 0.8161 0.7870; Nb 0.2177 0.4749 0.4545; N 0.7082 0.0809 0.1941; N 0.8646 0.2340 0.0252; N 0.5623 0.2225 0.0837; N 0.8376 0.3060 0.1471; N 0.9557 0.9559 0.1004; N 0.4370 0.7387 0.8703; N 0.6013 0.8936 0.7036; N 0.7423 0.7517 0.8148; N 0.4684 0.6721 0.7478; N 0.3514 0.0196 0.7971; N 0.1415 0.4015 0.5400; N 0.2910 0.5546 0.3699; N 0.4435 0.4087 0.4791; N 0.0501 0.6786 0.4654; N 0.1652 0.3269 0.4186; C 0.5052 0.9819 0.2384; C 0.8154 0.0647 0.2969; C 0.0294 0.3745 0.9804; C 0.7869 0.2265 0.9198; C 0.3222 0.4643 0.0904; C 0.4597 0.1199 0.0091; C 0.6740 0.5734 0.1629; C 0.0701 0.2834 0.2038; C 0.8975 0.7689 0.0545; C 0.2355 0.8780 0.1324; C 0.5454 0.1163 0.2197; C 0.8283 0.9924 0.2384; C 0.8679 0.3785 0.0075; C 0.8966 0.1486 0.9727; C 0.4872 0.3780 0.0606; C 0.4774 0.1320 0.0758; C 0.7127 0.4109 0.1843; C 0.9936 0.3125 0.1427; C 0.9267 0.8210 0.1123; C 0.1221 0.9266 0.0801; C 0.2704 0.5983 0.9134; C 0.5155 0.7406 0.9762; C 0.5046 0.9066 0.5993; C 0.7974 0.0012 0.6607; C 0.9802 0.5105 0.8040; C 0.8442 0.8496 0.8914; C 0.2323 0.7383 0.6849; C 0.6246 0.4047 0.7296; C 0.4152 0.2022 0.8442; C 0.0679 0.1095 0.7668; C 0.4315 0.5944 0.8860; C 0.4049 0.8210 0.9237; C 0.4823 0.9787 0.6585; C 0.7638 0.8632 0.6792; C 0.8178 0.5950 0.8359; C 0.8277 0.8407 0.8242; C 0.3078 0.6783 0.7465; C 0.5931 0.5668 0.7107; C 0.3836 0.1531 0.7861; C 0.1848 0.0514 0.8181; C 0.9738 0.2656 0.5870; C 0.2251 0.4083 0.6443; C 0.4979 0.6462 0.3228; C 0.1730 0.5767 0.2690; C 0.6856 0.1675 0.4776; C 0.5459 0.5262 0.5477; C 0.1096 0.8652 0.5115; C 0.7664 0.7606 0.4364; C 0.9303 0.3522 0.3626; C 0.3282 0.0610 0.4003; C 0.1351 0.2583 0.5582; C 0.1121 0.4866 0.5925; C 0.4528 0.5149 0.3423; C 0.1688 0.6474 0.3269; C 0.5195 0.2562 0.5059; C 0.5285 0.5018 0.4827; C 0.0799 0.8132 0.4537; C 0.8846 0.7083 0.4872; C 0.0092 0.3202 0.4233; C 0.2890 0.2241 0.3803; H 0.5262 0.9163 0.1997; H 0.5780 0.9084 0.2756; H 0.3785 0.0172 0.2544; H 0.8135 0.1759 0.2861; H 0.9190 0.9974 0.3245; H 0.7063 0.0748 0.3252; H 0.0254 0.4870 0.9726; H 0.0627 0.3265 0.9364; H 0.1255 0.3084 0.0114; H 0.6600 0.2637 0.9356; H 0.8097 0.1507 0.8847; H 0.8060 0.3234 0.8977; H 0.2324 0.4257 0.0797; H 0.2799 0.5821 0.0736; H 0.3270 0.4546 0.1403; H 0.3863 0.0581 0.0054; H 0.4005 0.2294 0.9841; H 0.5776 0.0634 0.9859; H 0.7758 0.6018 0.1675; H 0.5721 0.6450 0.1907; H 0.6423 0.5996 0.1149; H 0.0002 0.3703 0.2337; H 0.1913 0.2813 0.1969; H 0.0787 0.1766 0.2275; H 0.7860 0.8495 0.0344; H 0.8874 0.6621 0.0646; H 0.9961 0.7543 0.0199; H 0.2020 0.9662 0.1628; H 0.3596 0.8521 0.1145; H 0.2342 0.7786 0.1599; H 0.4629 0.1908 0.1855; H 0.5213 0.1800 0.2599; H 0.9477 0.9694 0.2161; H 0.8243 0.8827 0.2516; H 0.8331 0.4402 0.0479; H 0.7756 0.4438 0.9743; H 0.8844 0.0445 0.9885; H 0.0229 0.1158 0.9546; H 0.4792 0.3901 0.0104; H 0.5677 0.4305 0.0683; H 0.3566 0.1746 0.0993; H 0.5432 0.0209 0.0988; H 0.7445 0.3889 0.2327; H 0.6032 0.3908 0.1843; H 0.0725 0.2303 0.1120; H 0.9866 0.4211 0.1207; H 0.8218 0.8426 0.1445; H 0.0300 0.7316 0.1350; H 0.1659 0.8407 0.0477; H 0.1248 0.0277 0.0545; H 0.2389 0.6434 0.9580; H 0.2737 0.4859 0.9201; H 0.1735 0.6667 0.8830; H 0.4989 0.6413 0.9966; H 0.6420 0.7066 0.9604; H 0.4911 0.8136 0.0125; H 0.6108 0.9066 0.5715; H 0.3999 0.9666 0.5715; H 0.5183 0.7915 0.6092; H 0.7267 0.0709 0.6223; H 0.7694 0.0693 0.6991; H 0.9246 0.9696 0.6465; H 0.9702 0.5214 0.7543; H 0.0249 0.3923 0.8203; H 0.0708 0.5497 0.8131; H 0.7261 0.9072 0.9142; H 0.9195 0.9088 0.8962; H 0.9008 0.7391 0.9158; H 0.2256 0.8504 0.6712; H 0.1105 0.7420 0.6872; H 0.3017 0.6681 0.6489; H 0.6587 0.3723 0.7773; H 0.7229 0.3331 0.7005; H 0.5188 0.3825 0.7247; H 0.3159 0.2192 0.8787; H 0.4295 0.3072 0.8343; H 0.5253 0.1190 0.8644; H 0.0708 0.2103 0.7411; H 0.0960 0.0262 0.7345; H 0.9443 0.1368 0.7855; H 0.5252 0.5249 0.9181; H 0.4627 0.5373 0.8443; H 0.4161 0.9260 0.9090; H 0.2789 0.8521 0.9419; H 0.3629 0.9961 0.6797; H 0.4801 0.0910 0.6468; H 0.7933 0.7981 0.6392; H 0.8462 0.7917 0.7140; H 0.8297 0.5791 0.8859; H 0.7356 0.5441 0.8284; H 0.7632 0.9529 0.8018; H 0.9490 0.7984 0.8010; H 0.2323 0.7492 0.7817; H 0.3066 0.5678 0.7601; H 0.7049 0.5818 0.7130; H 0.5648 0.5929 0.6621; H 0.2811 0.2443 0.7640; H 0.4880 0.1310 0.7536; H 0.1457 0.1327 0.8524; H 0.1799 0.9493 0.8417; H 0.9452 0.3125 0.6312; H 0.9752 0.1541 0.5949; H 0.8762 0.3339 0.5569; H 0.2135 0.3064 0.6642; H 0.1976 0.4807 0.6811; H 0.3511 0.3786 0.6283; H 0.4246 0.7212 0.2861; H 0.6242 0.6075 0.3059; H 0.4818 0.7113 0.3614; H 0.2808 0.5632 0.2393; H 0.0679 0.6466 0.2425; H 0.1710 0.4670 0.2805; H 0.6818 0.1689 0.4280; H 0.7296 0.0518 0.4975; H 0.7736 0.2103 0.4861; H 0.4272 0.5821 0.5703; H 0.6134 0.5953 0.5476; H 0.6099 0.4217 0.5753; H 0.0119 0.8787 0.5465; H 0.1181 0.9726 0.5014; H 0.2221 0.7854 0.5312; H 0.7673 0.8603 0.4090; H 0.6435 0.7874 0.4559; H 0.7954 0.6739 0.4055; H 0.9192 0.4606 0.3399; H 0.8100 0.3523 0.3697; H 0.9999 0.2676 0.3316; H 0.3619 0.0325 0.4481; H 0.4290 0.9907 0.3717; H 0.2260 0.0330 0.3959; H 0.2284 0.1915 0.5908; H 0.1657 0.1972 0.5178; H 0.1225 0.5914 0.5765; H 0.9870 0.5180 0.6118; H 0.4702 0.4530 0.3020; H 0.5368 0.4372 0.3754; H 0.1773 0.7550 0.3132; H 0.0504 0.6742 0.3507; H 0.5268 0.2520 0.5559; H 0.4405 0.2005 0.5008; H 0.4622 0.6094 0.4572; H 0.6490 0.4561 0.4592; H 0.1845 0.7915 0.4214; H 0.9766 0.9030 0.4312; H 0.8447 0.7923 0.5204; H 0.8825 0.6067 0.5124; H 0.0172 0.2107 0.4445; H 0.9314 0.4008 0.4548; H 0.3987 0.2438 0.3804; H 0.2559 0.2487 0.3320"}, "gas": {"Nb(NEt2)5": {"search": "The learned potential OrbMol-v2 relaxed 40 shaken starts, with any groups turned, and no other isomer tried. DFT relaxed the shape that it has in the crystal's start, and the potential's lowest. They ended within 0.3 kJ/mol.", "ligand_atoms_at_bonding_distance": "Nb has 5 N", "dipole_D": 0.02, "structure_Å": "Nb -0.015 -0.009 -0.009; N -1.335 1.281 0.987; N 1.379 -1.254 -0.961; N 0.760 1.632 -0.890; N 0.660 -0.762 1.737; N -1.542 -0.945 -0.919; C -2.529 3.494 0.754; C -2.391 0.857 3.258; C 2.599 -3.451 -0.712; C 2.480 -0.803 -3.205; C 2.431 3.169 0.205; C 0.476 2.512 -3.223; C 2.763 0.013 2.892; C -0.369 -2.446 3.287; C -2.661 -0.059 -2.983; C -2.511 -3.109 -0.100; C -1.281 2.722 1.206; C -2.423 0.644 1.739; C 2.559 -1.940 -0.444; C 1.277 -1.346 -2.423; C 2.171 1.938 -0.670; C 0.036 2.554 -1.756; C 1.248 0.157 2.708; C 0.604 -2.162 2.137; C -2.716 -0.249 -1.463; C -1.607 -2.399 -1.114; H -2.748 3.299 -0.308; H -3.421 3.223 1.339; H -2.369 4.577 0.877; H -1.421 0.551 3.679; H -3.179 0.253 3.736; H -2.567 1.908 3.535; H 3.476 -3.900 -0.217; H 2.672 -3.682 -1.786; H 1.695 -3.944 -0.319; H 2.704 0.234 -2.915; H 2.259 -0.817 -4.285; H 3.386 -1.406 -3.046; H 2.004 4.082 -0.237; H 3.515 3.331 0.319; H 1.995 3.041 1.208; H -0.145 3.196 -3.824; H 1.524 2.824 -3.346; H 0.375 1.496 -3.636; H 3.038 -0.993 3.244; H 3.125 0.736 3.639; H 3.295 0.199 1.946; H -0.069 -1.932 4.214; H -0.395 -3.526 3.502; H -1.387 -2.116 3.032; H -1.803 0.570 -3.267; H -3.580 0.432 -3.341; H -2.567 -1.019 -3.514; H -2.128 -2.978 0.924; H -2.553 -4.189 -0.315; H -3.541 -2.723 -0.128; H -0.403 3.110 0.674; H -1.105 2.950 2.280; H -2.385 -0.439 1.537; H -3.411 0.983 1.361; H 2.603 -1.762 0.638; H 3.487 -1.491 -0.860; H 0.377 -0.791 -2.734; H 1.103 -2.397 -2.738; H 2.694 2.066 -1.641; H 2.640 1.053 -0.202; H 0.121 3.600 -1.391; H -1.037 2.303 -1.691; H 0.752 0.045 3.695; H 1.017 1.187 2.383; H 0.304 -2.752 1.254; H 1.609 -2.541 2.422; H -2.791 0.733 -0.973; H -3.636 -0.808 -1.201; H -1.966 -2.623 -2.139; H -0.586 -2.801 -1.040"}}}, "run_times": ["r²SCAN single point on a molecule, to choose its spin, in VASP (76 atoms): 108 s on 32 vCPUs (AMD EPYC).", "rev-vdW-DF2 relaxation of a crystal and its cell in VASP (228 atoms): 2,987 s on 32 vCPUs (AMD EPYC).", "single points on a crystal, up to r²SCAN+rVV10, in VASP (228 atoms): 1,001 s on 32 vCPUs (AMD EPYC).", "single points on a crystal, up to PBE0, in VASP (228 atoms): 5,884 s on 32 vCPUs (AMD EPYC).", "rev-vdW-DF2 single point on a molecule in its crystal's shape, in VASP, 3 runs (76 atoms): 159 to 199 s each on 32 vCPUs (AMD EPYC).", "a search of a molecule's shapes, with the learned potential OrbMol-v2 (76 atoms): 511 s on 8 vCPUs (AMD EPYC).", "rev-vdW-DF2 relaxation of a molecule in VASP, 2 runs (76 atoms): 441 to 758 s each on 32 vCPUs (Intel Xeon).", "single points on a molecule, up to r²SCAN+rVV10, in VASP (76 atoms): 672 s on 32 vCPUs (AMD EPYC).", "single points on a molecule, up to PBE0, in VASP (76 atoms): 315 s on 32 vCPUs (AMD EPYC)."]}